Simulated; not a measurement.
{"material": "amorphous Si₃N₄ on 4H-SiC", "family": "amorphous insulators on GaN and silicon carbide", "design": {"channel": "4H-SiC", "host": "Si", "guest": "Si", "share": 0.4, "nitrogen": 1}, "what": "one cell of amorphous Si₃N₄", "formula": "N76Si57", "method": "Quenched from the melt with the learned potential PET-MAD, which also gave the vibrations, and relaxed with its cell in r²SCAN (our DFT code). The gap with vibrations is from one snapshot, so its difference from the gap at rest is noisy. A gap is at Γ. It passes over one filled level for every 20 anions, and up to as many empty ones that are spread over fewer than ten atoms. The optical permittivity is from r²SCAN in VASP.", "check_against_measurements": {"summary": "Barriers for holes were compared with 18 photoemission values from three groups, mostly of simple oxides on GaN. A change of insulator within one group's values was 0.63 eV off, against 1.03 eV for predicting no change, but among the metal oxides alone it was hardly better than predicting no change. Barriers for electrons failed the same check (1.6 eV off, no better than no change), and oxynitrides, the interface's own dipole and the other properties are unchecked.", "properties": {"barrier for holes": {"bar": "missed, with an error in a change of 0.63 eV, where 0.5 was allowed and predicting no change gives 1.03", "least_change_taken_as_resolved": "0.65 eV"}}, "failed": {"barrier for electrons": "an error in a change of 1.63 eV, against a bar of 0.50 and 1.60 for predicting no change"}}, "known_limit": "Against 12 measured cases on GaN and SiC, ten of this method's conduction edges were within about 0.8 eV, as often high as low. MgO's was about 3 eV too low, and that of an oxide of Al and Ti 1.5 eV too high. So a change in the barrier for electrons between insulators was no better than predicting none.", "caveats": ["By our own rule, a cell is partly crystallised if its cations' strongest Bragg peak is over half a perfect crystal's. Glassy ones have 0.15 to 0.4 of it, and some lie between.", "The hybrid's gaps of these glasses can miss those of real films by about 2 eV either way. Silica's is 9.9 eV against a measured 8.9 (Afanas'ev and Stesmans, 2000), and MgO's barriers on GaN are 2.3 eV for holes and 0.1 for electrons, against a measured 1.2 and 2.8 (Supardan and colleagues, 2019)."], "quench_ps": 13.8, "partly_crystallised": false, "density_g_cm3": 2.739, "optical_permittivity_zz": 3.862, "gap_ev": {"r2scan": 3.078, "hse06": 3.993, "dielectric_dependent_pbe0": 4.825, "dielectric_dependent_pbe0_with_vibrations": 4.667}, "cations": {"Si": {"anions_around": 4.018, "median_bond_angstrom": 1.746}}, "largest_force_left_ev_angstrom": 0.041, "structure_from_learned_potential": {"lattice_angstrom": [[11.743, 0.0, 0.0], [0.0, 11.743, 0.0], [0.0, 0.0, 11.743]], "sites_fractional": [["Si", 0.3914, 0.133, 0.7563], ["Si", 0.8783, 0.7744, 0.8762], ["Si", 0.746, 0.2612, 0.0749], ["Si", 0.999, 0.584, 0.9684], ["N", 0.1463, 0.287, 0.676], ["Si", 0.7077, 0.7996, 0.7028], ["N", 0.6233, 0.1533, 0.3188], ["Si", 0.2113, 0.9976, 0.5732], ["N", 0.3645, 0.4241, 0.5712], ["Si", 0.1359, 0.3191, 0.3085], ["N", 0.4948, 0.0086, 0.0012], ["Si", 0.347, 0.0251, 0.948], ["N", 0.6404, 0.7428, 0.3509], ["N", 0.5285, 0.57, 0.2014], ["Si", 0.671, 0.6825, 0.4887], ["N", 0.7, 0.4069, 0.1069], ["Si", 0.907, 0.2706, 0.4078], ["N", 0.8629, 0.1293, 0.4162], ["N", 0.9664, 0.8787, 0.9472], ["N", 0.9587, 0.5273, 0.4385], ["Si", 0.4207, 0.5595, 0.5436], ["Si", 0.949, 0.2051, 0.1611], ["N", 0.7176, 0.6272, 0.137], ["Si", 0.3644, 0.7797, 0.9397], ["N", 0.371, 0.8208, 0.0847], ["N", 0.4529, 0.2341, 0.1351], ["Si", 0.3244, 0.8999, 0.7154], ["N", 0.6023, 0.3496, 0.5443], ["N", 0.0709, 0.4642, 0.9349], ["Si", 0.6153, 0.8753, 0.2956], ["N", 0.2239, 0.8514, 0.6115], ["N", 0.2598, 0.4164, 0.0638], ["Si", 0.0789, 0.2285, 0.8062], ["N", 0.5723, 0.572, 0.9542], ["Si", 0.3407, 0.9413, 0.3504], ["N", 0.8436, 0.8001, 0.7405], ["N", 0.2766, 0.4427, 0.8071], ["N", 0.1361, 0.4668, 0.2917], ["Si", 0.1653, 0.7182, 0.5857], ["N", 0.1602, 0.2641, 0.9212], ["N", 0.3979, 0.2535, 0.6784], ["Si", 0.5596, 0.9543, 0.8601], ["Si", 0.9448, 0.3809, 0.9381], ["N", 0.7288, 0.957, 0.3467], ["Si", 0.1704, 0.0141, 0.1538], ["Si", 0.6023, 0.5264, 0.0806], ["Si", 0.5103, 0.1696, 0.0097], ["N", 0.3506, 0.4199, 0.2435], ["N", 0.3114, 0.659, 0.9038], ["N", 0.8087, 0.1654, 0.1868], ["Si", 0.5605, 0.9598, 0.652], ["Si", 0.5026, 0.7091, 0.6656], ["Si", 0.9561, 0.668, 0.2063], ["N", 0.4007, 0.5783, 0.3977], ["Si", 0.0326, 0.6259, 0.7304], ["Si", 0.2792, 0.1505, 0.3521], ["Si", 0.8076, 0.5046, 0.1066], ["N", 0.6071, 0.0353, 0.5325], ["Si", 0.9391, 0.8456, 0.6443], ["N", 0.2581, 0.6403, 0.2105], ["N", 0.1722, 0.6339, 0.7078], ["Si", 0.725, 0.9414, 0.4943], ["N", 0.6291, 0.8501, 0.1481], ["N", 0.6694, 0.8259, 0.5628], ["Si", 0.8443, 0.4948, 0.3537], ["N", 0.2667, 0.0293, 0.2585], ["N", 0.8729, 0.5058, 0.9787], ["Si", 0.9889, 0.3706, 0.6659], ["N", 0.2944, 0.0257, 0.4607], ["N", 0.2349, 0.0532, 0.0288], ["Si", 0.6444, 0.6247, 0.2696], ["Si", 0.7509, 0.7682, 0.0964], ["N", 0.8717, 0.9348, 0.5418], ["Si", 0.294, 0.36, 0.6882], ["Si", 0.6182, 0.6917, 0.8992], ["N", 0.3848, 0.6245, 0.6738], ["N", 0.5253, 0.8139, 0.929], ["N", 0.031, 0.9257, 0.7132], ["Si", 0.3275, 0.3124, 0.1504], ["N", 0.4257, 0.183, 0.3814], ["N", 0.7522, 0.7544, 0.9497], ["N", 0.8818, 0.7943, 0.1542], ["N", 0.8992, 0.2833, 0.0398], ["Si", 0.9152, 0.5997, 0.5552], ["N", 0.0536, 0.1091, 0.1168], ["N", 0.9772, 0.2933, 0.5389], ["N", 0.5477, 0.6334, 0.549], ["N", 0.8936, 0.5306, 0.2201], ["N", 0.3032, 0.8078, 0.3196], ["N", 0.0552, 0.0972, 0.8683], ["Si", 0.5154, 0.2441, 0.2759], ["Si", 0.7566, 0.0995, 0.3058], ["N", 0.0344, 0.7033, 0.3139], ["N", 0.9675, 0.5112, 0.6665], ["Si", 0.4587, 0.4868, 0.2968], ["Si", 0.2936, 0.6675, 0.357], ["Si", 0.2029, 0.4038, 0.9328], ["N", 0.1908, 0.2501, 0.4307], ["N", 0.7973, 0.3588, 0.3874], ["N", 0.1371, 0.8689, 0.138], ["Si", 0.2407, 0.4995, 0.1894], ["Si", 0.1271, 0.1405, 0.9918], ["N", 0.9574, 0.313, 0.7976], ["N", 0.3889, 0.1611, 0.9023], ["N", 0.503, 0.0453, 0.7578], ["N", 0.2285, 0.2405, 0.2271], ["N", 0.7874, 0.6465, 0.5603], ["N", 0.9777, 0.6686, 0.8539], ["Si", 0.6575, 0.3953, 0.4202], ["N", 0.2843, 0.0436, 0.6958], ["Si", 0.5323, 0.0761, 0.4075], ["Si", 0.0119, 0.8178, 0.077], ["N", 0.6188, 0.6983, 0.7553], ["Si", 0.108, 0.2239, 0.5422], ["Si", 0.9446, 0.0486, 0.5015], ["N", 0.1915, 0.6415, 0.463], ["N", 0.4549, 0.8514, 0.66], ["Si", 0.2921, 0.5926, 0.782], ["N", 0.7006, 0.5406, 0.3777], ["N", 0.6466, 0.1973, 0.9976], ["Si", 0.2591, 0.7836, 0.1791], ["N", 0.0788, 0.077, 0.5435], ["Si", 0.5095, 0.8717, 0.0682], ["N", 0.4913, 0.9502, 0.3366], ["Si", 0.021, 0.9628, 0.8428], ["Si", 0.0804, 0.5838, 0.3727], ["N", 0.552, 0.3767, 0.3214], ["N", 0.033, 0.6697, 0.0763], ["N", 0.9963, 0.2721, 0.289], ["N", 0.3205, 0.9011, 0.8652], ["N", 0.0086, 0.7176, 0.6027], ["N", 0.6625, 0.9265, 0.7605], ["Si", 0.4697, 0.3208, 0.5694]]}, "structure_after_r2scan": {"lattice_angstrom": [[11.76, 0.115, 0.057], [0.115, 11.724, -0.098], [0.057, -0.098, 11.721]], "sites_fractional": [["Si", 0.3951, 0.1304, 0.7552], ["Si", 0.877, 0.7768, 0.878], ["Si", 0.747, 0.2606, 0.0744], ["Si", 0.9997, 0.5845, 0.9693], ["N", 0.1475, 0.2849, 0.675], ["Si", 0.7157, 0.779, 0.6898], ["N", 0.6238, 0.1534, 0.3201], ["Si", 0.2133, 0.9981, 0.5741], ["N", 0.3658, 0.4219, 0.5702], ["Si", 0.1346, 0.3206, 0.3085], ["N", 0.4966, 0.007, 0.0012], ["Si", 0.3509, 0.0257, 0.9469], ["N", 0.6395, 0.745, 0.3487], ["N", 0.5292, 0.5706, 0.2014], ["Si", 0.6659, 0.6824, 0.484], ["N", 0.7021, 0.4072, 0.1058], ["Si", 0.9066, 0.2704, 0.4074], ["N", 0.8646, 0.129, 0.4144], ["N", 0.9646, 0.8806, 0.9496], ["N", 0.9531, 0.533, 0.4417], ["Si", 0.4199, 0.558, 0.543], ["Si", 0.9489, 0.2067, 0.1609], ["N", 0.718, 0.6265, 0.1367], ["Si", 0.3656, 0.7792, 0.9393], ["N", 0.3715, 0.8207, 0.0856], ["N", 0.4556, 0.233, 0.1359], ["Si", 0.3251, 0.8985, 0.7161], ["N", 0.604, 0.3497, 0.5444], ["N", 0.0717, 0.4626, 0.9356], ["Si", 0.6156, 0.8775, 0.2939], ["N", 0.223, 0.8518, 0.6125], ["N", 0.259, 0.4144, 0.0637], ["Si", 0.0808, 0.2278, 0.8052], ["N", 0.5743, 0.5706, 0.953], ["Si", 0.3411, 0.9426, 0.3501], ["N", 0.8455, 0.8017, 0.7427], ["N", 0.2765, 0.4415, 0.8057], ["N", 0.1352, 0.4687, 0.2927], ["Si", 0.1644, 0.7189, 0.5876], ["N", 0.1636, 0.2628, 0.9183], ["N", 0.3994, 0.2497, 0.6759], ["Si", 0.5606, 0.9468, 0.8549], ["Si", 0.9463, 0.3809, 0.9388], ["N", 0.7299, 0.9571, 0.3449], ["Si", 0.172, 0.0154, 0.1524], ["Si", 0.6048, 0.5274, 0.0792], ["Si", 0.5134, 0.1668, 0.0093], ["N", 0.3526, 0.4221, 0.2409], ["N", 0.3098, 0.6596, 0.9043], ["N", 0.81, 0.1665, 0.1868], ["Si", 0.5641, 0.9471, 0.6474], ["Si", 0.5022, 0.7036, 0.6684], ["Si", 0.9546, 0.6693, 0.2075], ["N", 0.3985, 0.5796, 0.3982], ["Si", 0.0322, 0.627, 0.7318], ["Si", 0.2795, 0.1534, 0.3514], ["Si", 0.8093, 0.5032, 0.1073], ["N", 0.6043, 0.0359, 0.5317], ["Si", 0.9382, 0.8498, 0.6473], ["N", 0.2569, 0.6414, 0.2112], ["N", 0.1716, 0.6329, 0.7076], ["Si", 0.7238, 0.9435, 0.493], ["N", 0.6286, 0.8504, 0.1467], ["N", 0.6617, 0.8308, 0.5596], ["Si", 0.8442, 0.4959, 0.354], ["N", 0.2645, 0.03, 0.2599], ["N", 0.8745, 0.5069, 0.9795], ["Si", 0.9848, 0.3728, 0.667], ["N", 0.2967, 0.0285, 0.4621], ["N", 0.2378, 0.0545, 0.0283], ["Si", 0.6436, 0.6254, 0.2685], ["Si", 0.7501, 0.7673, 0.096], ["N", 0.8696, 0.9369, 0.5435], ["Si", 0.2942, 0.3573, 0.6859], ["Si", 0.62, 0.6884, 0.8967], ["N", 0.3852, 0.6207, 0.6754], ["N", 0.5244, 0.8095, 0.9283], ["N", 0.0289, 0.9297, 0.715], ["Si", 0.3291, 0.3119, 0.1501], ["N", 0.4254, 0.1854, 0.3802], ["N", 0.7513, 0.7526, 0.9498], ["N", 0.8795, 0.794, 0.154], ["N", 0.9005, 0.284, 0.0404], ["Si", 0.9103, 0.6056, 0.5603], ["N", 0.056, 0.1116, 0.1166], ["N", 0.9754, 0.2943, 0.5397], ["N", 0.546, 0.6318, 0.5467], ["N", 0.8931, 0.5315, 0.2215], ["N", 0.3023, 0.8092, 0.3206], ["N", 0.0545, 0.0992, 0.8702], ["Si", 0.5168, 0.2451, 0.2767], ["Si", 0.7579, 0.0996, 0.3053], ["N", 0.0284, 0.7053, 0.3173], ["N", 0.9631, 0.5141, 0.6683], ["Si", 0.4586, 0.4886, 0.2956], ["Si", 0.2915, 0.6695, 0.3574], ["Si", 0.2045, 0.4025, 0.9319], ["N", 0.1873, 0.2506, 0.4299], ["N", 0.7972, 0.3611, 0.3872], ["N", 0.1366, 0.8703, 0.1379], ["Si", 0.2399, 0.5002, 0.1897], ["Si", 0.1293, 0.1417, 0.9911], ["N", 0.9585, 0.3137, 0.7978], ["N", 0.3944, 0.1607, 0.9023], ["N", 0.5057, 0.0394, 0.7549], ["N", 0.2311, 0.2422, 0.2276], ["N", 0.7815, 0.6627, 0.5709], ["N", 0.9785, 0.6702, 0.8569], ["Si", 0.657, 0.3965, 0.4211], ["N", 0.286, 0.0431, 0.6968], ["Si", 0.5315, 0.0777, 0.4082], ["Si", 0.0111, 0.8192, 0.0782], ["N", 0.621, 0.6879, 0.7525], ["Si", 0.1063, 0.2232, 0.5422], ["Si", 0.9446, 0.048, 0.5019], ["N", 0.1881, 0.6441, 0.4621], ["N", 0.4536, 0.8451, 0.6599], ["Si", 0.2911, 0.5913, 0.7825], ["N", 0.7005, 0.5457, 0.3828], ["N", 0.6495, 0.1944, 0.9982], ["Si", 0.2592, 0.7845, 0.1792], ["N", 0.0785, 0.0767, 0.5439], ["Si", 0.509, 0.8709, 0.0673], ["N", 0.491, 0.9523, 0.3347], ["Si", 0.0166, 0.9659, 0.8458], ["Si", 0.0769, 0.5866, 0.3751], ["N", 0.5534, 0.3787, 0.3213], ["N", 0.0344, 0.6699, 0.0783], ["N", 0.9958, 0.2746, 0.2885], ["N", 0.322, 0.9006, 0.8656], ["N", 0.0074, 0.7186, 0.605], ["N", 0.6606, 0.9101, 0.7564], ["Si", 0.4722, 0.3193, 0.5708]]}, "run_times": ["r²SCAN and HSE06 on the channel's crystal in our DFT code (8 atoms): 8 s on 16 vCPUs (Intel Xeon).", "melt, quench and vibrations of the glass with PET-MAD, 6 runs (133 atoms): 1,193 to 2,616 s each on 4 vCPUs (AMD EPYC, Intel Xeon).", "r²SCAN relaxation of the glass in our DFT code, 4 runs (133 atoms): 79 to 290 s each on 16 vCPUs (AMD EPYC, Intel Xeon).", "levels of the glass in our DFT code, once with HSE06 and twice with dielectric-dependent PBE0, 4 runs (133 atoms): 159 to 554 s each on 16 vCPUs (AMD EPYC).", "r²SCAN relaxation of the glass in our DFT code, with no result, 2 runs: 426 to 489 s each on 16 vCPUs (AMD EPYC, Intel Xeon).", "melt and quench of the insulator on the channel with PET-MAD, 10 runs (302 atoms): 826 to 3,247 s each on 16 vCPUs (AMD EPYC, Intel Xeon).", "r²SCAN relaxation of the stack in our DFT code, 10 runs (398 atoms): 139 to 497 s each on 16 vCPUs (AMD EPYC, Intel Xeon)."]}